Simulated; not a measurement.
{"formula": "Na2NiO2", "space_group": "Cmc2_1", "property": "dielectric response", "method": {"name": "r²SCAN+U (U = 2.4 eV on Ni) perturbation theory, at 0 K", "program": "dft", "known_error": "In our tests against measurements, in r²SCAN without a U, electronic permittivities under 5, in transition metals' compounds, were typically 10% off (4 crystals), and static ones under 20 were 4% off (85, mostly measured at room temperature)."}, "notes": ["The indices and the reflectance, at normal incidence, hold well below the gap and above the vibrations, and the polarisability is by Clausius and Mossotti's relation. A single permittivity is a mean over directions, and the single index and the reflectance follow from the mean electronic permittivity. The principal indices are listed lowest first, and the birefringence is their spread.", "Tensors have x along a and y in the plane of a and b, and a Born tensor is that of the atom at its site's listed position, with a row for each direction of the field. An element's sites are numbered in the structure's order.", "The listed frequencies are harmonic, at Γ and transverse, with each degenerate set given once. Stability away from Γ wasn't calculated.", "The static permittivity is for a cell that keeps its shape, so it leaves out any part from a piezoelectric strain.", "The remaining notes are on the crystal's structure and ground state.", "In a compound of low-spin Fe, Co or Ni without moments, the gap in r²SCAN+U can be too wide as well as too narrow."], "structure": {"cell": {"a": 2.811, "b": 10.034, "c": 8.233}, "sites": [["Na", "4a", 0, 0.1041, 0], ["Na", "4a", 0, 0.3501, 0.1781], ["Ni", "4a", 0, 0.3785, 0.8459], ["O", "4a", 0, 0.0199, 0.2578], ["O", "4a", 0, 0.2212, 0.4406]], "relaxed_in": "r²SCAN+U (U = 2.4 eV on Ni)", "starting_structure": "a measured one from the Crystallography Open Database"}, "values": {"static_permittivity": 7.32, "electronic_permittivity": 3.7, "ionic_permittivity": 3.62, "refractive_index": 1.92, "principal_refractive_indices": [1.807, 1.816, 2.13], "birefringence": 0.323, "reflectance_below_the_gap": 0.1, "electronic_polarisability_Å3_per_formula_unit": 6.57, "static_permittivity_tensor": [[9.14, 0, 0], [0, 6.36, 0], [0, 0, 6.46]], "electronic_permittivity_tensor": [[4.54, 0, 0], [0, 3.3, 0], [0, 0, 3.27]], "born_charges_e": [{"site": "Na1", "mean": 1.07, "tensor": [[0.96, 0, 0], [0, 1.18, 0.08], [0, 0.03, 1.07]]}, {"site": "Na2", "mean": 1.08, "tensor": [[0.95, 0, 0], [0, 1.14, -0.05], [0, 0, 1.15]]}, {"site": "Ni", "mean": 1.15, "tensor": [[2.9, 0, 0], [0, 0.48, -0.73], [0, -0.81, 0.06]]}, {"site": "O1", "mean": -1.63, "tensor": [[-2.41, 0, 0], [0, -1.4, -0.39], [0, -0.45, -1.07]]}, {"site": "O2", "mean": -1.67, "tensor": [[-2.4, 0, 0], [0, -1.4, -0.37], [0, -0.43, -1.21]]}], "infrared_active_frequencies_cm-1": [119, 146, 157, 170, 175, 189, 207, 223, 238, 240, 255, 282, 286, 321, 377, 382, 483, 539, 586, 601, 603, 619], "permittivity_that_each_adds": [0.0, 0.05, 0.02, 0.63, 0.1, 0.49, 0.18, 0.19, 0.24, 0.31, 0.07, 0.01, 0.01, 0.02, 0.08, 0.09, 0.0, 0.85, 0.04, 0.05, 0.06, 0.11], "other_optical_frequencies_cm-1": [34, 146, 166, 484, 539], "highest_polar_longitudinal_frequency_cm-1": 678}, "ground_state": {"method": "r²SCAN+U", "program": "dft", "energy_above_hull_meV_per_atom": 0, "magnetic_order": "none"}, "notes_on_the_results": {"notes": ["Of the 3.62 that the ions add to the mean permittivity, 0.85 comes from the vibration at 539 cm⁻¹ (kinetic energy 69% O and 30% Ni), 0.63 from that at 170 cm⁻¹ (67% Na and 26% Ni) and 0.49 from that at 189 cm⁻¹ (49% O and 41% Na). The polar vibrations' mean frequency, weighted by what each adds and taken over inverse squares, is 237 cm⁻¹.", "The lowest optical vibration's kinetic energy is 44% Ni, 32% Na and 23% O, and the highest one's 77% O and 22% Ni."]}, "run_times": {"this_property": ["r²SCAN+U DFPT Γ-point phonons, permittivity and Born charges with their ground state (10 atoms, 144 k-points, further k-points of its own for the field's response): 48 s on 16 vCPUs (Intel Xeon)."]}}